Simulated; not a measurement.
{"formula": "K2SrBe2F8", "space_group": "R-3m", "property": "elastic stiffness", "method": {"name": "r²SCAN, from the stresses under strains of about 1% with the atoms relaxed, at 0 K", "program": "dft", "known_error": "In our tests of r²SCAN on semiconductors and insulators without moments, the bulk modulus was typically 6% from the measured one (167 crystals), and the shear modulus 4%, mostly too high (57)."}, "notes": ["The constants are the independent ones, in Voigt's notation, with x along a and y in the plane of a and b.", "The first three moduli are a polycrystal's, as Hill's means of Reuss's and Voigt's bounds, and they give the sound speeds and the Debye temperature. The hydrostatic bulk modulus is a single crystal's, in the limit of zero pressure. The minimum conductivity is Cahill's estimate of what vibrations alone would carry in the same solid fully disordered, at high temperature, and isn't the crystal's.", "An elastically stable crystal can still have unstable vibrations.", "The remaining notes are on the crystal's structure and ground state.", "The gap of a halide in r²SCAN is typically 25 to 35% too narrow, by our tests."], "structure": {"cell": {"a": 5.368, "c": 20.433}, "sites": [["K", "6c", 0, 0, 0.2016], ["Sr", "3a", 0, 0, 0], ["Be", "6c", 0, 0, 0.4024], ["F", "6c", 0, 0, 0.327], ["F", "18h", 0.1576, 0.8424, 0.573]], "relaxed_in": "r²SCAN", "starting_structure": "a calculated one from the Materials Project"}, "values": {"bulk_modulus_GPa": 49.6, "shear_modulus_GPa": 22.4, "young_modulus_GPa": 58.4, "poisson_ratio": 0.3, "elastically_stable": true, "elastic_constants_GPa": {"C11": 74.4, "C12": 41.3, "C13": 29.8, "C33": 96.3, "C44": 25.6, "C14": -0.9}, "density_g_per_cm3": 3.28, "hydrostatic_bulk_modulus_GPa": 49.5, "bulk_modulus_bounds_GPa": [49.5, 49.7], "shear_modulus_bounds_GPa": [21.7, 23.2], "universal_anisotropy_index": 0.35, "bulk_over_shear_modulus": 2.21, "young_moduli_along_x_y_z_GPa": [49.3, 49.3, 80.9], "linear_compressibilities_along_x_y_z_per_TPa": [7.1, 7.1, 5.99], "longitudinal_sound_speed_km_per_s": 4.92, "transverse_sound_speed_km_per_s": 2.61, "mean_sound_speed_km_per_s": 2.92, "debye_temperature_K": 369, "minimum_lattice_thermal_conductivity_W_per_m_K": 1.0}, "ground_state": {"method": "r²SCAN", "program": "dft", "energy_above_hull_meV_per_atom": 0, "magnetic_order": "none"}, "run_times": {"this_property": ["r²SCAN relaxation in a fixed cell for the elastic constants, 4 runs (13 atoms, 128 k-points): from 8 s (4 steps) to 13 s (5 steps) on 16 vCPUs, summing to 45 s.", "r²SCAN relaxation in a fixed cell for the elastic constants (13 atoms, 128 k-points, 1 step): 7 s on 4 vCPUs (AMD EPYC).", "Together these used 12 vCPU-minutes."]}}